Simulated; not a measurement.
{"formula": "Ba2Zn2(PO4)2(TeO3)", "space_group": "P2_1/c", "property": "effective masses", "method": {"name": "r²SCAN without spin–orbit coupling or phonons, as the bare bands' conductivity masses, averaged over each edge's carriers at 300 K", "program": "The DFT code and BoltzTraP2 26.3.1"}, "notes": ["A carrier's mass is the harmonic mean over directions.", "The distance to the next band is the least at one k-point, among the states within 0.1 eV of the edge.", "A density-of-states mass gives the effective density of states at 300 K, and can lie under the conductivity mass where a band isn't parabolic.", "Spin–orbit coupling on its heavy atoms can change the masses markedly.", "Values are capped at 50 mₑ. A heavier mass is only rough, and the interpolation's noise can make it far too light.", "Coordinates of k are in the reciprocal axes of the conventional cell.", "The remaining notes are on the crystal's structure and ground state.", "The gap in r²SCAN is typically 20 to 30% too narrow, by our tests."], "caution": "Some of these results are doubtful; see the notes after them.", "values": {"electron_mass_mₑ": 13, "electron_masses_by_direction_mₑ": {"at 4° from a": 8.6, "along b": 16, "at 4° from the normal to the ab plane": 18}, "electron_density_of_states_mass_mₑ": 9.4, "effective_density_of_conduction_states_at_300_K_per_cm3": 7.2e+20, "conduction_bottom_at": "near k = (0.15, 0, −0.36)", "distance_to_the_next_conduction_band_eV": 0.0, "hole_mass_mₑ": 6.7, "hole_masses_by_direction_mₑ": {"at 2° from a": 2.4, "at 2° from the normal to the ab plane": 43, "along b": "over 50"}, "hole_density_of_states_mass_mₑ": 8.6, "effective_density_of_valence_states_at_300_K_per_cm3": 6.3e+20, "valence_top_at": "zone-boundary point k = (0.5, 0, −0.5)", "distance_to_the_next_valence_band_eV": 0.0}, "structure": {"cell": {"a": 7.031, "b": 16.15, "c": 9.805, "beta": 106.03}, "sites": [["Ba", "4e", 0.2231, 0.2398, 0.3865], ["Ba", "4e", 0.241, 0.5943, 0.9637], ["Zn", "4e", 0.0689, 0.5438, 0.3002], ["Zn", "4e", 0.3173, 0.6441, 0.5809], ["P", "4e", 0.274, 0.1013, 0.6641], ["P", "4e", 0.2956, 0.7139, 0.2733], ["Te", "4e", 0.3329, 0.0556, 0.1125], ["O", "4e", 0.1195, 0.6529, 0.2248], ["O", "4e", 0.1272, 0.1738, 0.626], ["O", "4e", 0.1436, 0.1321, 0.0326], ["O", "4e", 0.1516, 0.0197, 0.6557], ["O", "4e", 0.2125, 0.6995, 0.7175], ["O", "4e", 0.2123, 0.0189, 0.2514], ["O", "4e", 0.2396, 0.5379, 0.4895], ["O", "4e", 0.3674, 0.7193, 0.4368], ["O", "4e", 0.3951, 0.0944, 0.5572], ["O", "4e", 0.4051, 0.1124, 0.8186], ["O", "4e", 0.4609, 0.6872, 0.2094]], "relaxed_in": "r²SCAN", "starting_structure": "a measured one from the Crystallography Open Database"}, "ground_state": {"method": "r²SCAN", "program": "dft", "energy_above_hull_meV_per_atom": 0, "magnetic_order": "none"}, "notes_on_the_results": {"notes": ["Holes, whose edge lies at the zone-boundary point k = (0.5, 0, −0.5): 2.37 mₑ at 2° from a, 42.9 at 2° from the normal to the ab plane and 180 along b, with a harmonic mean of 6.65. Their density-of-states mass, with all bands and valleys, is 8.59 mₑ. Two bands meet at the edge, to within 5 meV."], "on_the_method": {"known_error": "We have no test on bands as narrow as its electrons' and holes', whose masses depend strongly on the functional, and whose real carriers often hop as small polarons."}}, "run_times": {"this_property": ["r²SCAN single point with band energies, 6 runs (72 atoms, 12 k-points): from 22 s (bands at 5 k-points) to 4.1 min (bands at 320 k-points) on 16 vCPUs (AMD EPYC), summing to 12 min.", "BoltzTraP2, band interpolation and Boltzmann transport (72 atoms, 18 bands, 154 irreducible k-points): 4 s on 4 vCPUs (AMD EPYC).", "Together these used 3.1 vCPU-hours."]}}